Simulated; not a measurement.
{"formula": "Cs3Hf2P5S18", "space_group": "Cc", "property": "spin–orbit splittings at the band edges", "method": {"name": "r²SCAN with spin–orbit coupling", "program": "dft", "known_error": "In our tests on 11 semiconductors with no atom heavier than tellurium, r²SCAN's split-off energies were typically 5% under the measured ones (in Carrier and Wei, arXiv:cond-mat/0403409), while its gaps are usually too narrow, and its spin splittings have had only one test against measurement (Sakano et al., arXiv:1205.3005)."}, "notes": ["The bands, and so the gap, were made self-consistent with spin–orbit coupling, with no atom moved.", "Coordinates of k are in the reciprocal axes of the conventional cell.", "The remaining notes are on the crystal's structure and ground state.", "The gap in r²SCAN+rVV10 is typically 20 to 30% too narrow, by our tests."], "values": {"r²SCAN_gap_without_the_coupling_eV": 2.48, "r²SCAN_gap_with_the_coupling_eV": 2.48, "valence_top_at": "zone-boundary point k = (0, 1, 0)", "conduction_bottom_at": "Γ", "valence_spin_splitting_meV": 0, "valence_spin_splitting_coefficient_α_eV_Å": "under 0.05", "conduction_spin_splitting_meV": 0, "conduction_spin_splitting_coefficient_α_eV_Å": "under 0.05"}, "structure": {"cell": {"a": 9.333, "b": 9.864, "c": 34.042, "beta": 94.36}, "sites": [["Cs", "4a", 0, 0.0998, 0], ["Cs", "4a", 0.0085, 0.3945, 0.2047], ["Cs", "4a", 0.4216, 0.1388, 0.8903], ["Hf", "4a", 0.0631, 0.0855, 0.7903], ["Hf", "4a", 0.4558, 0.2942, 0.0994], ["P", "4a", 0.0288, 0.2447, 0.8744], ["P", "4a", 0.0376, 0.1473, 0.6944], ["P", "4a", 0.0935, 0.2763, 0.515], ["P", "4a", 0.1637, 0.4666, 0.0804], ["P", "4a", 0.2397, 0.1919, 0.3097], ["S", "4a", 0.0228, 0.1825, 0.304], ["S", "4a", 0.0342, 0.0416, 0.8652], ["S", "4a", 0.1038, 0.3209, 0.9252], ["S", "4a", 0.118, 0.3164, 0.8258], ["S", "4a", 0.1332, 0.4924, 0.5189], ["S", "4a", 0.1474, 0.2565, 0.7382], ["S", "4a", 0.1586, 0.1126, 0.648], ["S", "4a", 0.1619, 0.2241, 0.4638], ["S", "4a", 0.1664, 0.2634, 0.0872], ["S", "4a", 0.1904, 0.18, 0.5627], ["S", "4a", 0.2964, 0.3568, 0.2789], ["S", "4a", 0.301, 0.2059, 0.3708], ["S", "4a", 0.3181, 0.0117, 0.2909], ["S", "4a", 0.3616, 0.2536, 0.1697], ["S", "4a", 0.3617, 0.462, 0.5997], ["S", "4a", 0.3829, 0.2465, 0.0248], ["S", "4a", 0.4883, 0.4731, 0.7228], ["S", "4a", 0.4997, 0.0397, 0.1102]], "relaxed_in": "r²SCAN+rVV10", "starting_structure": "a measured one from the Crystallography Open Database"}, "ground_state": {"method": "r²SCAN+rVV10", "program": "dft", "energy_above_hull_meV_per_atom": 0, "magnetic_order": "none"}, "notes_on_the_results": {"notes": ["Without the coupling, neither edge is a threefold level that lies clear of the other bands, so no split-off energy is given.", "Spins at the valence edge: the band's two branches lie within 1 meV of each other. Near the zone-boundary point k = (0, 1, 0) they have no splitting that is linear in k, or one with a coefficient under 0.05 eV Å. The fit gives about 0.027, which is too small to be resolved here.", "Spins at the conduction edge: the band's two branches lie within 1 meV of each other. Near Γ they have no splitting that is linear in k, or one with a coefficient under 0.05 eV Å. The fit gives about 0.032, which is too small to be resolved here."]}, "run_times": {"this_property": ["r²SCAN single point, 2 runs (56 atoms): 21 s (15 k-points) and 42 s (32 k-points) on 16 vCPUs (AMD EPYC).", "r²SCAN single point with band energies, 2 runs (56 atoms, 15 k-points): 59 s (bands at 26 k-points) and 89 s (bands at 47 k-points) on 16 vCPUs (AMD EPYC).", "r²SCAN+SOC single point with band energies (56 atoms, 15 k-points, with a search for the band edges over many further k-points): 13 min on 16 vCPUs (AMD EPYC).", "Together these used 4.4 vCPU-hours."]}}